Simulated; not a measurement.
{"formula": "ScPd4Ag3", "space_group": "I4/mmm", "property": "optical response and colour of a metal", "method": {"name": "r²SCAN", "program": "dft", "known_error": "In our tests on 21 metals, its reflectance near 633 nm missed the measured one by 4 percentage points in the median, but by 19 to 28 in copper, TiN and AuAl₂, and in an earlier test by 38 in VN."}, "notes": ["The spectrum is that of independent particles, without local fields or spin–orbit coupling. The free electrons' damping isn't calculated, but taken as 0.1 eV. The transitions between bands are smeared by 0.1 eV, and their lifetimes, which would smooth peaks and dips, are left out.", "A reflectance is a flat surface's at normal incidence, and the colour is that of its mirror reflection in daylight. They and ε are means over polarisations. The film is free-standing and has that mean ε, and the sunlight is AM1.5G. The sphere is far smaller than the wavelength, and a value for a range is a mean over photon energy. The dip is the lowest clear local minimum from 390 to 750 nm, and its place is only rough.", "r²SCAN puts the filled d bands of Ag too high, so any transitions from them begin too low, in a true metal by some tenths of an eV.", "The lowest plasmon is taken as the first energy at which ε₁ rises through zero with an ε₂ under 2, or under 5 if that zero is sharp."], "values": {"unscreened_plasma_energy_of_free_electrons_eV": 3.94, "least_unscreened_plasma_energy_over_polarisations_eV": 3.83, "polarisation_of_plasmon_and_onset": "none, as they are those of the mean ε", "lowest_plasmon_eV": null, "interband_onset_eV": null, "reflectance_percent": {"450 nm": 57, "550 nm": 58, "633 nm": 59, "650 nm": 60}, "permittivity_at_633_nm": {"ε1": -4.1, "ε2": 24}, "dip_in_reflectance": {"wavelength_nm": 430, "reflectance_percent": 56}, "interband_ε2": {"0.5 eV": 49, "0.75 eV": 69, "1 eV": 32, "1.25 eV": 22, "1.5 eV": 24, "2 eV": 23, "3 eV": 16, "5 eV": 5.2}, "plasmonic_quality_−ε1/ε2_at_633_nm": 0.17, "colour_CIELAB": {"L*": 81, "a*": 0, "b*": 1, "C*": 1}, "sunlight_absorbed_by_an_opaque_piece_percent": 39, "daylight_through_a_10_nm_film_percent": 20, "width_of_hyperbolic_range_eV": 0.0, "absorption_of_a_small_sphere_in_water_um2_per_um3": {"400 to 700 nm": 14, "700 to 1350 nm": 5.1}, "mean_interband_ε2_from_800_to_2500_nm": 40}, "structure": {"cell": {"a": 4.167, "c": 14.94}, "sites": [["Sc", "2a", 0, 0, 0], ["Pd", "8g", 0, 0.5, 0.1222], ["Ag", "2b", 0, 0, 0.5], ["Ag", "4e", 0, 0, 0.2514]], "relaxed_in": "r²SCAN", "starting_structure": "a calculated one from the Alexandria database"}, "ground_state": {"method": "r²SCAN", "program": "dft", "energy_above_hull_meV_per_atom": 62, "magnetic_order": "none"}, "notes_on_the_results": {"notes": ["The free electrons' plasma energy is 3.94 eV (3.8 across c and 4.2 along c). The mean ε₁ first rises through zero at 0.54 eV, but with an ε₂ of 63 that is too damped to count as a plasmon. The mean ε has no plasmon up to 24 eV.", "Up to 8 eV, the mean ε₂ of the transitions between bands has local peaks of 72 at 0.7 eV and 30 at 1.7 eV. It is already over 1 at 0.3 eV, the lowest energy that is looked at, so no onset is given.", "At 633 nm, by axis, ε is −6.4 + 27i across c and 0.53 + 19i along c. Depending on the polarisation, it reflects 63% across c and 52% along c, a contrast of 11 points.", "The absorption of a small sphere of it in water has no strong, clear peak between 0.5 and 5 eV, but rises to 96 μm² per μm³ by 5 eV. The sphere's plasmon needs ε₁ near −3.5 and a small ε₂.", "From 1.16 eV to 1.55 eV, ε₁ is negative for one polarisation and positive for another, and that is the widest of several such stretches. But to count as hyperbolic it has to be larger in size than ε₂ in both, and no such range is 0.05 eV wide. Within that stretch it comes nearest at 1.43 eV, where ε is 7.4 + 27i across c and −4.7 + 17i along c."]}, "run_times": {"this_property": ["r²SCAN single point with independent-particle optics (8 atoms, 512 k-points, 136 bands, k·p interpolation between the k-points): 95 s on 4 vCPUs (AMD EPYC)."]}}